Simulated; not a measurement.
{"formula": "Tl2H2Te", "space_group": "R-3m", "property": "relaxed structure and formation energy", "method": {"name": "r²SCAN+rVV10", "program": "our DFT code"}, "notes": ["The values with spin–orbit coupling rest on a further run, with no atom moved. All the others leave it out. In our tests on six compounds, our DFT code and VASP differed by 0.01 eV per atom on average in the coupling's effect on the formation energy.", "The hull is built from a list of measured and predicted phases of these elements, in the same method. Most of those were relaxed by a learned potential and then loosely by DFT, which in a few left the potential's cell as it was.", "Without spin–orbit coupling, which lowers free atoms of Tl, Pb, Bi and Po, the cohesive energy is too high.", "The formation energy leaves out zero-point energy, which matters with so much hydrogen.", "The formation energy is relative to hcp Tl, H₂ molecules and trigonal Te.", "Our list of phases has no other structure of this formula, so none was compared.", "With spin–orbit coupling a gap in r²SCAN+rVV10 is usually too narrow, so it needn't be nearer the real one than the gap without."], "caution": "Some of these results are doubtful; see the notes after them.", "structure": {"cell": {"a": 4.964, "c": 16.923}, "sites": [["Tl", "6c", 0, 0, 0.2384], ["H", "6c", 0, 0, 0.4778], ["Te", "3a", 0, 0, 0]], "relaxed_in": "r²SCAN+rVV10", "before_relaxation": {"source": "a calculated one from the Alexandria database", "space_group": "C2/m", "cell": {"a": 8.651, "b": 4.874, "c": 6.823, "beta": 113.26}, "sites": [["Tl", "4i", 0.2461, 0, 0.7375], ["H", "4i", 0.4862, 0, 0.5462], ["Te", "2a", 0, 0, 0]]}}, "values": {"formation_energy_eV_per_atom": -0.157, "energy_above_hull_meV_per_atom": 50, "cohesive_energy_eV_per_atom": 2.53, "band_gap_eV": 0.46, "gap_is_direct": false, "least_direct_gap_eV": 1.26, "density_g_per_cm3": 7.43, "volume_Å3_per_atom": 24.08, "magnetic_order": "none", "formation_energy_with_spin_orbit_eV_per_atom": -0.117, "band_gap_with_spin_orbit_eV": 0.07, "least_direct_gap_with_spin_orbit_eV": 0.83, "dimensions_of_bonding": 3, "is_polar": false, "nearest_neighbours_Å": {"H–H": 0.75, "Tl–H": 2.99, "Tl–Te": 3.29}, "neighbours": {"Tl": "6 H (3 at 2.99 and 3 at 3.28 Å), 3 Te at 3.29 Å and 3 Tl at 3.76 Å", "H": "1 H at 0.75 Å and 3 Tl at 2.99 Å", "Te": "6 Tl at 3.29 Å"}, "lowest_mixture_of_other_formulas": [{"formula": "Tl2Te", "space_group": "C2/c", "share_of_atoms": 0.6, "formation_energy_eV_per_atom": -0.342, "structure_is_from": "the Materials Project"}, {"formula": "H2", "space_group": "I4/mmm", "share_of_atoms": 0.4, "formation_energy_eV_per_atom": -0.004, "structure_is_from": "the Materials Project"}], "energy_above_that_mixture_meV_per_atom": 50}, "notes_on_the_results": {"notes": ["DFT reaches this structure both by itself and after a learned potential has taken the relaxation's first steps. No distortion of lower symmetry was looked for, except any that an order of spins or orbitals brings, so the crystal may be unstable against one.", "With a gap as narrow as this crystal's, r²SCAN+rVV10 can put the wrong valley lowest, as it does in Ge.", "The crystal's relaxation began in space group C2/m with 5 atoms in the primitive cell, and ended within 0.03 Å of the higher symmetry of space group R-3m.", "Through its 6 H and 3 Te, Tl shares faces with 9 Tl, edges with 6 Tl, and corners with 3 Tl.", "No moments survive from a start with parallel spins.", "The band gap is indirect, from the zone-boundary point k = (0, 0, 1.5) to Γ. The least direct gap lies at Γ. Here k is in the reciprocal axes of the conventional cell.", "In r²SCAN+rVV10, a gap as narrow as this crystal's is often half the real one, or less."], "on_the_method": {"known_error": "On compounds with a large volume per atom in our tests, it missed measured formation enthalpies by 0.06 eV per atom and volumes by 1.7% on average. Its competing phases and elements may have used any of our builds. Put on one zero, their energies agreed within 0.13 meV per atom in nine of ten, but about one magnetic run in fifty ended in another state."}}, "run_times": {"relaxation_and_ground_state": ["The learned potential PET-MAD, first guess at the structure, which DFT may not use (5 atoms): 12 s on 4 vCPUs (AMD EPYC).", "Our DFT code, r²SCAN+rVV10 single point, 3 runs (5 atoms): from 4 s (96 k-points) to 10 s (72 k-points, spin-polarised) on 4 vCPUs (Intel Xeon), summing to 20 s.", "Our DFT code, r²SCAN+rVV10 relaxation, 3 runs (5 atoms): from 6 s (72 k-points, 5 steps) to 14 s (144 k-points, 10 steps) on 4 vCPUs (Intel Xeon), summing to 30 s.", "Our DFT code, r²SCAN+rVV10 relaxation (5 atoms, 320 k-points, 9 steps): 8 s on 16 vCPUs (AMD EPYC).", "Our DFT code, r²SCAN+rVV10 single point with band energies (5 atoms, 192 k-points, bands at 299 k-points): 5 s on 16 vCPUs (AMD EPYC).", "Our DFT code, r²SCAN+rVV10 single point with band energies (5 atoms, 192 k-points, bands at 25 k-points): 7 s on 4 vCPUs (Intel Xeon).", "Our DFT code, r²SCAN+rVV10+SOC single point with band energies, 2 runs (5 atoms, 96 k-points): 4 s (bands at 11 k-points) and 7 s (with a search for the band edges over many further k-points) on 16 vCPUs (Intel Xeon).", "Together these used 11 vCPU-minutes."]}}